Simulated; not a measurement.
{"formula": "CsAuSe", "space_group": "Cmcm", "property": "refractive index and optical absorption", "method": {"name": "r²SCAN+rVV10 by independent particles, moved to HSE06's gap, without excitons, local fields, phonons or spin–orbit coupling", "program": "dft", "known_error": "In our tests on 54 crystals with direct gaps over 1.2 eV, it missed the refractive index measured below the gap by 3% on average, while Abbe numbers were about a quarter too high, and absorption near the edge was often only half the measured."}, "notes": ["If p, d or f levels of Au form a band edge, spin–orbit coupling mixes them, which can shrink the spread between polarisations.", "The onsets share the error of HSE06's gap. In our tests on 150 semiconductors to which it gave 1 to 4 eV, HSE06 missed the measured gap by 0.3 eV on average, and was up to about 1 eV too narrow in ionic ones.", "Coordinates of k are in the reciprocal axes of the conventional cell.", "The remaining notes are on the crystal's structure and ground state.", "The gap in r²SCAN+rVV10 is typically 20 to 30% too narrow, by our tests.", "With spin–orbit coupling a gap in r²SCAN+rVV10 is usually too narrow, so it needn't be nearer the real one than the gap without."], "caution": "Some of these results are doubtful; see the notes after them.", "values": {"refractive_index_at_long_wavelengths": 2.2, "electronic_permittivity": 4.83, "refractive_index_at_589_nm": 2.32, "refractive_index_at_589_nm_by_polarisation": {"along a": 2.05, "along b": 2.39, "along c": 2.51}, "birefringence_at_long_wavelengths": 0.371, "birefringence_at_589_nm": 0.457, "abbe_number": 12, "onset_of_direct_absorption_at_1_per_μm_eV": 2.93, "onset_above_band_gap_eV": 0.35, "onset_of_direct_absorption_at_10_per_μm_eV": 3.68, "direct_absorption_at_589_nm_per_μm": 0, "efficiency_of_an_ideal_solar_cell_0.5_μm_thick_by_direct_absorption_percent": 4.5}, "structure": {"cell": {"a": 7.095, "b": 8.64, "c": 6.821}, "sites": [["Cs", "4c", 0, 0.3722, 0.25], ["Au", "4a", 0, 0, 0], ["Se", "4c", 0, 0.799, 0.25]], "relaxed_in": "r²SCAN+rVV10", "starting_structure": "a measured one from the Crystallography Open Database"}, "ground_state": {"method": "r²SCAN+rVV10", "program": "dft", "energy_above_hull_meV_per_atom": 0, "magnetic_order": "none"}, "notes_on_the_results": {"notes": ["Every transition is moved up by 0.57 eV, which makes the least direct gap 2.87 eV, as in HSE06. The band gap in HSE06 is 2.58 eV, and without phonons nothing is absorbed between the two.", "The transition across r²SCAN+rVV10's least direct gap, at the zone-boundary point k = (0, 1, 0), is allowed: its Kane energy 2|p|²/m is 1.38 eV, as a mean over polarisations (0.00 along a, 0.00 along b and 4.1 along c).", "Some polarisation reaches 1 per μm at 2.89 eV, and at 3.24 eV all of them do, a spread of 0.35 eV. By axis, it is first reached at 3.24 eV along a, 3.12 eV along b and 2.89 eV along c.", "Up to 10 eV, the mean ε₂, smoothed, has peaks of 9.7 at 4.9 eV, 6.4 at 6.2 eV and 4.3 at 7.6 eV.", "Sunlight (AM1.5G) offers 5.3 mA/cm² above the band gap of 2.58 eV, of which a film 500 nm thick on a mirror, with no reflection at its front, absorbs 2.2 by direct transitions. With only the radiative loss of a perfect absorber with that gap, a film's efficiency would be 4.5%.", "Spin–orbit coupling, which is left out, narrows the least direct gap by 0.10 eV, and may move the onsets by as much.", "The remaining notes are on the crystal's structure and ground state.", "Learned potentials relaxed some other structures of this formula and put them higher, and DFT didn't calculate them, so one may still be lower."]}, "run_times": {"this_property": ["HSE06 single point with band energies (6 atoms, 48 k-points, bands at 3 k-points): 15 s on 16 vCPUs (AMD EPYC).", "r²SCAN+rVV10 single point with independent-particle optics, 2 runs (6 atoms, 96 k-points): 15 s (1 k-point for the optics, 13 empty bands) and 2.5 min (37 empty bands) on 4 vCPUs (AMD EPYC).", "Together these used 15 vCPU-minutes."]}}